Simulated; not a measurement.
{"formula": "PdIrVO6", "space_group": "P-31c", "property": "band gap", "method": {"name": "HSE06, without phonons or spin–orbit coupling, but for the values that name the coupling", "program": "dft", "known_error": "We have no test on such crystals, and in our tests on nine compounds of Pd, Pt or Ir without moments, none an oxide, fluoride or chloride, HSE06 missed the measured gap by 0.3 eV on average, either way."}, "notes": ["In our tests on eight semiconductors of Ru or Ir, HSE06's gaps were 0.3 eV wider than measured on average, and r²SCAN's were the nearer in six.", "The change that spin–orbit coupling makes to the gap is from HSE06 made self-consistent with it.", "Coordinates of k are in the reciprocal axes of the conventional cell.", "The remaining notes are on the crystal's structure and ground state.", "The ground state's two gaps alone don't show whether spin–orbit coupling has inverted the bands."], "values": {"band_gap_eV": 0.82, "gap_type": "direct", "valence_top_at": "M", "conduction_bottom_at": "M", "least_direct_gap_eV": 0.82, "band_gap_with_spin_orbit_eV": 0.55, "gap_type_with_spin_orbit": "indirect", "least_direct_gap_with_spin_orbit_eV": 0.66}, "structure": {"cell": {"a": 4.865, "c": 8.974}, "sites": [["Pd", "2b", 0, 0, 0], ["Ir", "2c", "1/3", "2/3", 0.25], ["V", "2d", "2/3", "1/3", 0.25], ["O", "12i", 0.0157, 0.3506, 0.6293]], "relaxed_in": "r²SCAN", "starting_structure": "a calculated one from the Alexandria database"}, "ground_state": {"method": "r²SCAN", "program": "dft", "energy_above_hull_meV_per_atom": 92, "band_gap_eV": 0.2, "band_gap_with_spin_orbit_eV": 0.07, "magnetic_order": "none"}, "notes_on_the_results": {"notes": ["The valence bands are as high at a point near k = (0.16, 0.16, 0.41), to within 0.01 eV."]}, "run_times": {"this_property": ["HSE06 single point with band energies, 2 runs (18 atoms, 108 k-points): 33 s (bands at 6 k-points) and 77 s (bands at 7 k-points) on 16 vCPUs.", "HSE06 single point (18 atoms, 108 k-points): 65 s on 16 vCPUs (Intel Xeon).", "HSE06+SOC single point with band energies, 2 runs (18 atoms, 108 k-points): 8.7 min (bands at 2 k-points) and 10 min (bands at 6 k-points) on 32 vCPUs (Intel Xeon).", "Together these used 11 vCPU-hours."]}}